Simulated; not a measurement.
{"formula": "La6Ir2Te3Se", "space_group": "C2/m", "property": "plasma frequency and Fermi velocity", "method": {"name": "r²SCAN+rVV10", "program": "The DFT code and BoltzTraP2 26.3.1", "known_error": "In our tests on 28 metals, its plasma frequencies missed the measured ones by 13% in the median and were mostly too high, most of all in the magnets Fe and FeSn, at 1.7 and 2.6 times the measured."}, "notes": ["BoltzTraP2 interpolated the bands from 1171 irreducible k-points. The sums over the Fermi surface are at 300 K, without spin–orbit coupling. The plasma frequency is Drude's, unscreened. All electrons are taken to have one mean free path λ, which isn't calculated. Correlations that make electrons heavier are left out."], "structure": {"cell": {"a": 19.5, "b": 4.32, "c": 9.132, "beta": 106.7}, "sites": [["La", "4i", 0.1682, 0, 0.6207], ["La", "4i", 0.1772, 0, 0.065], ["La", "4i", 0.4821, 0, 0.2488], ["Ir", "4i", 0.3328, 0, 0.1653], ["Te", "2a", 0, 0, 0], ["Te", "4i", 0.3411, 0, 0.6601], ["Se", "2c", 0, 0, 0.5]], "relaxed_in": "r²SCAN+rVV10", "starting_structure": "a calculated one from the Alexandria database"}, "values": {"plasma_frequency_eV": 1.77, "rms_fermi_velocity_1e5_m_per_s": 2.7, "resistivity_times_mean_free_path_1e-16_ohm_m2": 47.4, "lowest_plasma_frequency_eV": 1.13, "highest_plasma_frequency_eV": 2.1, "resistivity_times_mean_free_path_along_best_axis_1e-16_ohm_m2": 33.8, "resistivity_times_mean_free_path_along_worst_axis_1e-16_ohm_m2": 88.6}, "ground_state": {"method": "r²SCAN+rVV10", "program": "dft", "energy_above_hull_meV_per_atom": 0, "magnetic_order": "none"}, "notes_on_the_results": {"notes": ["The plasma frequency is 2.10 eV along b, 1.93 along c and 1.13 normal to the bc plane, with a root mean square of 1.77. On their own k-mesh, these sums have 0.51 states per eV and atom at the Fermi level.", "The resistivity times λ is 33.8 × 10⁻¹⁶ Ω m² along b, 44.7 at 4° from c and 88.6 at 4° from the normal to the bc plane, with a harmonic mean of 47.4."]}, "run_times": {"this_property": ["r²SCAN+rVV10 single point with band energies, 7 runs (12 atoms, 135 k-points): from 19 s (bands at 64 k-points) to 89 s (bands at 1,171 k-points) on 16 vCPUs (AMD EPYC), summing to 4.5 min.", "BoltzTraP2, band interpolation and Boltzmann transport, 4 runs (12 atoms, 5 bands): from 2 s (64 irreducible k-points) to 8 s (1,171 irreducible k-points) on 4 vCPUs (AMD EPYC), summing to 15 s.", "Together these used 73 vCPU-minutes."]}}